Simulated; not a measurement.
{"formula": "Zr5Ti7O24", "space_group": "Pc", "property": "Bader charges", "method": {"name": "r²SCAN, with Bader's analysis of the density", "program": "our DFT code", "known_error": "In our tests on over 100 crystals, our DFT code's and VASP's mean charges of an element differed by 0.01 e in the median, and by about 0.3 e at most, in perchlorates, where our DFT code's match a calculation with all the electrons."}, "notes": ["Sites are numbered by element in the order of the structure's list, and are given only where an element's atoms differ by 0.05 e or more.", "A Bader charge is not an oxidation state: in a salt it's usually smaller, and in an alloy it also counts how the atoms share the space.", "Our own script averages the atoms' charges, and gives any maximum of the density on a bond between two like atoms of a non-metal or metalloid to those atoms.", "The remaining notes are on the crystal's structure and ground state.", "In a wide-gap oxide of Ti, V, Nb, Ta, Mo or W, the gap in r²SCAN is typically 0 to 15% below the measured edge of absorption, by our tests."], "structure": {"cell": {"a": 5.352, "b": 14.392, "c": 11.375, "beta": 118.16}, "sites": [["Zr", "2a", 0, 0.0793, 0], ["Zr", "2a", -0.0001, 0.2516, 0.466], ["Zr", "2a", 0.2874, 0.2568, 0.2207], ["Zr", "2a", 0.4994, 0.2549, 0.9707], ["Zr", "2a", 0.7786, 0.251, 0.7159], ["Ti", "2a", 0.2982, 0.4179, 0.6835], ["Ti", "2a", 0.3534, 0.0835, 0.7489], ["Ti", "2a", 0.4155, 0.4204, 0.4347], ["Ti", "2a", 0.4724, 0.0847, 0.4928], ["Ti", "2a", 0.8022, 0.4223, 0.1843], ["Ti", "2a", 0.8403, 0.0845, 0.2418], ["Ti", "2a", 0.9175, 0.419, 0.9337], ["O", "2a", 0.0141, 0.3302, 0.6259], ["O", "2a", 0.0565, 0.34, 0.328], ["O", "2a", 0.072, 0.0065, 0.1698], ["O", "2a", 0.0834, 0.3317, 0.8738], ["O", "2a", 0.0777, 0.0225, 0.4038], ["O", "2a", 0.1894, 0.4887, 0.5177], ["O", "2a", 0.1939, 0.1678, 0.8156], ["O", "2a", 0.198, 0.4902, 0.2686], ["O", "2a", 0.2263, 0.1692, 0.3536], ["O", "2a", 0.2847, 0.1814, 0.065], ["O", "2a", 0.3235, 0.1621, 0.6029], ["O", "2a", 0.4477, 0.3372, 0.5779], ["O", "2a", 0.5115, 0.3382, 0.1253], ["O", "2a", 0.5539, 0.3383, 0.8287], ["O", "2a", 0.5504, 0.0024, 0.6509], ["O", "2a", 0.5774, 0.0079, 0.909], ["O", "2a", 0.5922, 0.3347, 0.3775], ["O", "2a", 0.6928, 0.4904, 0.0182], ["O", "2a", 0.6956, 0.4869, 0.7674], ["O", "2a", 0.6945, 0.1738, 0.3105], ["O", "2a", 0.7139, 0.1636, 0.8478], ["O", "2a", 0.7669, 0.1699, 0.5606], ["O", "2a", 0.8276, 0.1657, 0.1039], ["O", "2a", 0.9457, 0.339, 0.0776]], "relaxed_in": "r²SCAN", "starting_structure": "a calculated one from the Materials Project"}, "values": {"mean_charges_e": {"Zr": 2.71, "Ti": 2.36, "O": -1.25}, "charges_of_unlike_sites_e": {"O1": -1.22, "O2": -1.28, "O3": -1.25, "O4": -1.22, "O5": -1.26, "O6": -1.22, "O7": -1.24, "O8": -1.22, "O9": -1.27, "O10": -1.3, "O11": -1.28, "O12": -1.29, "O13": -1.21, "O14": -1.28, "O15": -1.25, "O16": -1.24, "O17": -1.22, "O18": -1.21, "O19": -1.21, "O20": -1.23, "O21": -1.32, "O22": -1.23, "O23": -1.3, "O24": -1.29}, "mean_basin_volumes_Å3": {"Zr": 9.9, "Ti": 6.9, "O": 12.0}}, "ground_state": {"method": "r²SCAN", "program": "our DFT code", "energy_above_hull_meV_per_atom": 13, "magnetic_order": "none"}, "run_times": {"this_property": ["Our DFT code, r²SCAN single point with Bader charges (72 atoms, 56 k-points): 1.8 min on 16 vCPUs (AMD EPYC)."]}}